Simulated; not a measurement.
{"formula": "Li2PdF6", "space_group": "P4_2/mnm", "property": "band gap under pressure", "method": {"name": "r²SCAN, from cells of slightly less and more volume with the shape and atoms relaxed, at 0 K", "program": "dft", "known_error": "In our tests of r²SCAN on nine mostly stiff crystals without moments, the gap's dE/d ln V was on average 1.0 eV from the measured one and its dE/dP 7 meV per GPa, though a soft crystal's error per GPa can be many times that."}, "notes": ["The remaining notes are on the crystal's structure and ground state.", "In our tests on compounds of Rh, Ir, Pd, Pt or Au with oxygen or a halogen, the gap in r²SCAN was typically 30 to 50% narrower than HSE06's, which may itself be too wide."], "caution": "Some of these results are doubtful; see the notes after them.", "values": {"gap_slope_with_pressure_meV_per_GPa": 14.1, "gap_slope_with_log_volume_eV": -0.8, "least_direct_gap_slope_with_log_volume_eV": -0.8, "hydrostatic_bulk_modulus_GPa": 56.6}, "structure": {"cell": {"a": 4.614, "c": 9.011}, "sites": [["Li", "4e", 0, 0, 0.3363], ["Pd", "2a", 0, 0, 0], ["F", "4f", 0.2939, 0.2939, 0], ["F", "8j", 0.3064, 0.3064, 0.3397]], "relaxed_in": "r²SCAN", "starting_structure": "a calculated one from the Materials Project"}, "ground_state": {"method": "r²SCAN", "program": "dft", "energy_above_hull_meV_per_atom": 0, "band_gap_eV": 2.49, "magnetic_order": "none"}, "notes_on_the_results": {"notes": ["With 2% less and more volume (steps of 0.02 in ln V), and the shape and atoms relaxed, the pressure changes by +1.19 and −1.07 GPa, which is a bulk modulus of 56.6 GPa. Each 1% of volume changes a by 0.35% and c by 0.31%.", "The r²SCAN gap changes by +16 meV when squeezed and by −16 meV when stretched, so dE/d ln V is −0.80 eV and dE/dP is 14.1 meV per GPa.", "The gap stays direct, so the least direct gap has nearly the same slope.", "A slope of under 1 eV in the volume is within the method's error, so even its sign is unsure."]}, "run_times": {"this_property": ["r²SCAN relaxation in a fixed cell, 5 runs (18 atoms, 192 k-points): from 7 s (1 step) to 12 s (5 steps) on 16 vCPUs (AMD EPYC), summing to 46 s.", "r²SCAN single point with band energies, 3 runs (18 atoms, 75 k-points, bands at 30 k-points): 10 to 12 s each on 4 vCPUs (AMD EPYC), summing to 34 s.", "Together these used 15 vCPU-minutes."]}}